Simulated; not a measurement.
{"formula": "Na2UPuN4", "space_group": "P2/m", "property": "magnetic ground state among collinear orders", "method": {"name": "r²SCAN", "program": "dft", "known_error": "On compounds of Ce, Yb and the actinides in our tests, it told rightly whether a magnet has a net moment or is an antiferromagnet in 29 of 41, and gave moments to 30 of 43 that have no magnetic order."}, "notes": ["The moments are spins alone, and a site's is that within a sphere whose radius is about 0.4 of its atom's shortest bond.", "A label such as N1 counts that element's sites, in the structure's order.", "The values with spin–orbit coupling rest on a further run, with no atom moved and the spins started along c. All the others leave it out. A small change in an actinide's spin doesn't show that the coupling matters little.", "A partly filled 5f shell has several states in r²SCAN, and a calculation can end in one that is up to 0.1 eV per atom above the lowest, with another gap and another ranking of the magnetic orders. In our tests against measurement, r²SCAN bound U₂N₃ too strongly, by 0.12 to 0.15 eV per atom, though it had UN's formation energy right.", "The moments on plutonium are the spins alone, without the orbital moment, which opposes the spin and is usually as large or larger. The real moments on plutonium, and their order, may be quite different, or they may vanish."], "caution": "Some of these results are doubtful; see the notes after them.", "structure": {"cell": {"a": 5.966, "b": 3.506, "c": 6.055, "beta": 110.09}, "sites": [["Na", "1a", 0, 0, 0], ["Na", "1f", 0, 0.5, 0.5], ["U", "1e", 0.5, 0.5, 0], ["Pu", "1g", 0.5, 0, 0.5], ["N", "2m", 0.3123, 0, 0.7882], ["N", "2n", 0.3185, 0.5, 0.2548]], "relaxed_in": "r²SCAN", "starting_structure": "a calculated one from the Alexandria database"}, "values": {"magnetic_order": "ferromagnetic", "kind_of_order_is_decided_in_this_method": false, "net_moment_μB_per_formula_unit": 4.0, "magnetisation_T": 0.39, "site_moments_μB": {"U": 0.13, "Pu": 3.61, "N1": -0.04, "N2": -0.11}, "with_spin_orbit": {"sizes_of_spin_moments_μB": {"Pu": 3.4}, "net_spin_moment_μB_per_formula_unit": 3.82}, "without_it_on_the_same_k_points": {"sizes_of_spin_moments_μB": {"Pu": 3.61}, "net_spin_moment_μB_per_formula_unit": 4.0}, "list_of_orders": null}, "ground_state": {"method": "r²SCAN", "program": "dft", "energy_above_hull_meV_per_atom": 0}, "notes_on_the_results": {"notes": ["The magnetic order is undecided, since the states that were compared may fill their orbitals differently. The values are for the one that ends lowest.", "This is the lowest state found from nine collinear starts. With the two compared states relaxed and with the full k-points, the best other state lies 37 meV per Pu higher.", "The rougher runs and the final ones disagree by far more than their k-points explain, so they probably reached different fillings of the orbitals. So the differences from parallel spins in rougher runs aren't couplings of the spins, and the order is in doubt.", "r²SCAN puts the filled 5f levels of plutonium too high and the empty ones too low, so the real gap may be much wider than r²SCAN's. Spin–orbit coupling, which is left out, splits the 5f bands of uranium and plutonium, and may change the band gap markedly.", "Its bands have no values with spin–orbit coupling, which may change them markedly.", "The electrons can settle in several states here, whose bands differ. The runs for the bands were checked against the state that gives the energy, by their energy and their gap on its k-mesh. None of the fresh runs for the bands found that state again. So the last ones each first repeated the run that gives the energy, in the DFT code, and began from its saved density, by checkpoint.read. Their times include that repeat, but their listed inputs have neither it nor that setting.", "A further start on the same structure and k-points, with the DFT code's light search for a lower state, ended at the same energy. That search tries few states, and is no full test of this one's stability, so there may be a lower one, with other bands."]}}